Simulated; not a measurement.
{"material": "amorphous Zn₇₆Hf₂₄ oxide", "nominal_atomic_percent": {"Hf": 10.71, "O": 55.36, "Zn": 33.93}, "how_its_cells_were_made": "The learned potential PET-MAD-S 1.6 cooled 6 melts of about 102 atoms (starting temperature 3800 to 4300 K) at 84 to 95 K/ps, with its pressure corrected to DFT's, to 45% of their starting temperature, and then to 300 K in a few ps. VASP, in r²SCAN+rVV10 without spin, then relaxed each glass's atoms and volume at 0 K. Springs kept the hot anions from pairing. So fast a quench leaves more disorder than a real glass has, and the composition may really crystallise or unmix.", "cell": "Number 5 of 6. One cell's values scatter about the glass's.", "atoms_in_the_cell": {"Hf": 11, "O": 57, "Zn": 35}, "structure": {"method": "A learned potential's quench, last relaxed in r²SCAN+rVV10 by our DFT code.", "cubic_cell_side_angstrom": 10.821, "positions_angstrom": {"Hf": [[8.03, 1.31, 1.22], [5.4, 10.63, 8.8], [3.02, 4.57, 7.65], [10.77, 2.39, 7.21], [7.47, 2.39, 9.28], [4.88, 3.51, 10.8], [8.11, 0.27, 6.74], [10.24, 9.7, 1.63], [6.2, 5.4, 7.81], [1.06, 4.77, 4.32], [0.23, 2.21, 10.37]], "O": [[0.2, 6.42, 5.05], [10.66, 5.03, 2.64], [6.35, 1.47, 7.81], [3.42, 8.06, 6.16], [8.33, 6.64, 4.73], [1.02, 3.53, 0.74], [10.64, 9.2, 10.57], [2.06, 2.6, 7.09], [9.5, 8.07, 2.68], [4.3, 2.47, 4.72], [9.99, 5.65, 10.64], [6.66, 9.78, 7.43], [7.14, 1.34, 5.29], [6.31, 7.2, 6.79], [3.92, 2.65, 1.57], [4.89, 4.15, 6.81], [3.33, 8.13, 2.91], [0.11, 3.59, 8.79], [6.12, 8.93, 3.84], [8.82, 1.97, 7.8], [2.67, 4.97, 3.01], [2.6, 5.04, 5.67], [6.65, 2.65, 0.52], [10.1, 0.78, 0.76], [8.45, 9.64, 5.2], [3.41, 3.51, 9.36], [7.92, 5.55, 1.65], [3.95, 10.76, 2.31], [1.56, 6.0, 8.0], [7.04, 6.76, 9.34], [2.38, 10.78, 5.13], [10.46, 3.83, 5.69], [6.29, 4.02, 3.61], [9.01, 2.52, 2.7], [0.66, 10.2, 3.04], [7.61, 0.47, 10.08], [4.8, 8.77, 9.4], [10.09, 1.04, 5.69], [6.58, 1.09, 2.66], [8.3, 10.2, 1.94], [5.22, 6.16, 4.06], [0.19, 0.88, 8.69], [2.15, 6.75, 0.36], [7.62, 4.68, 6.62], [4.84, 5.42, 0.74], [6.08, 7.91, 1.25], [3.75, 0.14, 7.78], [0.51, 8.82, 5.92], [1.72, 8.81, 8.41], [2.01, 0.96, 10.44], [6.33, 4.04, 9.29], [9.14, 9.62, 7.96], [1.32, 2.68, 3.9], [4.81, 1.29, 10.08], [9.05, 2.82, 10.62], [9.55, 6.82, 7.73], [4.25, 6.1, 8.48]], "Zn": [[1.3, 10.18, 9.63], [3.58, 0.81, 0.69], [2.59, 9.75, 6.77], [2.35, 7.22, 9.39], [4.38, 7.78, 4.53], [10.68, 8.46, 7.73], [1.7, 7.06, 6.2], [6.83, 5.34, 4.93], [9.91, 8.14, 4.73], [10.24, 2.27, 4.13], [4.2, 4.49, 4.42], [2.21, 3.2, 2.19], [3.3, 6.45, 1.87], [6.07, 5.51, 2.3], [7.19, 10.58, 3.93], [5.37, 7.15, 10.43], [9.18, 6.17, 3.03], [2.57, 1.86, 5.3], [4.65, 7.91, 7.64], [0.42, 10.51, 5.0], [4.92, 9.1, 2.14], [7.11, 8.17, 5.35], [7.55, 8.36, 2.32], [9.39, 5.56, 6.19], [3.0, 1.66, 8.75], [7.84, 8.07, 8.05], [4.79, 1.64, 3.06], [10.6, 5.54, 8.82], [5.6, 2.36, 6.21], [8.2, 6.22, 10.69], [9.32, 4.1, 1.33], [2.54, 9.87, 3.36], [7.4, 2.58, 3.83], [0.79, 5.54, 0.86], [9.4, 10.5, 9.64]]}}, "density": {"method": "The volume that VASP's r²SCAN+rVV10 gave after the learned potential's quench.", "known_error": "It was 4% from the measured density (root mean square) in 45 oxide glasses and dense films.", "g_per_cm3": 6.77}, "thermal_conductivity": {"method": "Calculated by the harmonic theory of Allen and Feldman, in r²SCAN+rVV10 without spin, by our plane-wave PAW DFT code. That relaxed the cell's atoms again at its volume, to 0.003 eV/Å, and found its force constants by perturbation theory, at 500 eV and Γ. They were interpolated to 4×4×4 wavevectors, with the long-ranged forces of the Born charges. A mode's diffusivity sums its couplings to the others by the heat flux, and we gave that sum's delta function a Gaussian's standard deviation of 0.89 meV, which is four spacings of the lower half of the modes. The modes have Bose–Einstein statistics, and the structure is frozen at every temperature. Anharmonicity, the long free paths of sound waves, any electrons' heat and a film's interfaces are left out.", "known_error": "It usually reads low, and it failed its check on films. For about 55 bulk oxide glasses at room temperature, it gave a median 0.8 of the measured value, and 0.65 to 1.1 for eight in ten. About a quarter of those were measured as diffusivities, which we multiplied by our own heat capacities. For 19 oxide and nitride films the median was 0.8 too, but that range was 0.5 to 1.6, and it predicted the changes between one laboratory's films no better than assuming none. In–Zn and In–Ga–Zn oxides read 0.45 to 0.75, and no oxide of Hf or Zr could be checked. Other temperatures are nearly unchecked, and the cold values can be much lower still, as Si₃N₄'s was at 100 K.", "at_300_k_w_per_m_k": 0.787, "along_x_y_and_z_at_300_k_w_per_m_k": [0.753, 0.804, 0.803], "by_temperature_w_per_m_k": {"100 K": 0.444, "150 K": 0.581, "200 K": 0.677, "250 K": 0.742, "300 K": 0.787, "400 K": 0.841, "500 K": 0.87, "600 K": 0.887}}, "dielectric_response": {"method": "Perturbation theory in r²SCAN+rVV10 by our DFT code, on a shifted 2×2×2 mesh, with the ions' part from the harmonic modes at Γ. One soft mode can dominate that part in a cell.", "known_error": "These weren't themselves checked against measurements. In 356 oxide cells both constants were a median 2% above those of a method in VASP, whose static constant erred by about 25% against measured oxides. That one was 1.6 to 1.8 times too high for five of nine films with much La or Zr, and only 0.4 to 0.6 of the four highest measured constants, those of Nb₂O₅, SrTa₂O₆, LaLuO₃ and a bismuth borate.", "electronic_dielectric_constant": 4.14, "static_dielectric_constant": 15.7, "mean_born_charges_e": {"Hf": 4.85, "O": -2.25, "Zn": 2.13}}, "run_times": ["r²SCAN+rVV10 relaxation, perturbation theory with a field and Allen–Feldman sums in our DFT code (103 atoms): 687 s on 16 vCPUs (AMD EPYC)."]}